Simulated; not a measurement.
{"film": "amorphous In–Ga–Zn oxide (In:Ga:Zn = 2:1:3)", "defect": "one H in an oxygen vacancy", "method": "Plane-wave PAW DFT in VASP 6.6.1, with the potentials In_d, Ga_d_GW, Zn, O and H, at 450 eV, in a periodic amorphous cell of about 72 metal atoms, made self-consistent at the one k-point (¼, ¼, ¼). Each run begins with a rough one in PBEsol, which in a charged cell gives a BRMIX warning, as it starts from neutral atoms. Every run is a single point at a structure that r²SCAN relaxed in our DFT code, in a cell that a learned potential had quenched. A defect's structure is a minimum from a search about one site. It needn't be the lowest there, nor its charge the stable one. The cell has one defect for about 100 O, and a uniform background cancels any charge. Its O are matched to the perfect film's by the least movement, which also names any vacant site, and a distance from the defect is from the nearest of that site and its H. r²SCAN and LAK are meta-GGAs, and HSE06 is a screened hybrid. A quadrupole coupling, as NMR sees it, is C_Q = eQV_zz/h, where V_zz is the largest principal value in size of the electric field gradient at the nucleus, with the atoms at rest and no spin. η is that tensor's asymmetry, from 0 to 1, and near 1 the sign of C_Q means little. Q is 2.85783 for ²H, −25.58 for ¹⁷O, 772 for ¹¹⁵In, 107 for ⁷¹Ga and 122 for ⁶⁷Zn, in mb (Pyykkö, Mol. Phys. 116, 1328, 2018), the last good to 8%. The cores are frozen, so their polarisation is left out. The atoms described are any H, any hydroxyl's O, the nearest metal to any H on metal and, where electrons are trapped, the nearby metal or pair of metals whose spheres gain most s electrons in r²SCAN. Beside an H, those must also match the metals that hold the electrons in our DFT code. If that leaves no O or no metal, the most changed one is added, which is that within 4 Å whose 1s level the defect moves most, up or down. In, Ga and Zn count as bonded to O within 2.65, 2.35 and 2.5 Å, and to H within 2.45, 2.2 and 2.25, and H to O within 1.3.", "film's_making": "The film is modelled by 7 cubic, periodic and stoichiometric cells of 162 atoms, with no surface and no hydrogen of their own. A learned potential cooled each from a melt, at 10 K/ps from 1,900 to 700 K, at no pressure. 3 more of this film's cells were dropped for beginning to crystallise. r²SCAN relaxed the cells to zero pressure, though a cube keeps a shear stress of about 1 GPa, and aged them: it put a vacancy (neutral, and +2) or a proton at each O, or a hydride beside each metal atom, relaxed, undid that and relaxed again, and kept any form that was over 0.04 eV lower with no O–O or metal–metal bond. A wider search can still find lower ones. A sputtered or ALD film isn't made so, and its structure may differ.", "known_errors": "Against PySCF's r²SCAN with all electrons in 11 small molecules, the gradients at In, Ga and Zn were on average 10 to 12% too small with the usual potentials, and 2 to 4% with semicore ones, which free the next s and p shells. With either they were about 4% too small at O, and 3% too large at H. In four cells of amorphous InGaZnO₄, semicore potentials raised In's by 10%, Ga's by 9% and Zn's by 4%. No value here is corrected for that. In five defects' cells with the usual potentials, a cutoff of 600 eV or four k-points moved an element's in r²SCAN by under 1% on average. No larger cell was tried, and no second code has repeated a film.", "lab_check": "Against seven measured couplings of Zn, Ga and O in crystalline oxides and hydroxides, r²SCAN's median miss was 20%, which misses our bar of 15%, LAK's 20% and HSE06's 18%. r²SCAN's were 20 to 26% too small at three Ga, 43% at the one Zn, and up to 17% too large at three O. With semicore potentials, which we tried afterwards, its median miss was 18%. We found none at In or H, or in a film.", "series": "Quadrupole couplings: single H atoms in oxygen vacancies in amorphous In–Ga–Zn oxide (In:Ga:Zn = 2:1:3)", "cell": {"name": "cell 4, site 109", "atoms_with_no_defect": "In24 Ga12 Zn36 O90", "side_Å": 12.63, "film's_density_g/cm³": 6.06}, "charge": "−1", "hydrogen_is": "H on metal", "metals_about_the_vacant_site_in_the_perfect_film": "GaZn3", "atoms_within_4_Å_of_the_defect_or_described_below,_by_their_numbers_in_this_cell,_xyz_in_Å": "the vacant site: -0.23 -0.22 0.05; H 161: 0.00 0.00 0.00; Ga 30: -0.59 1.47 -0.54; Zn 55: 1.69 -0.34 -0.16; Zn 47: -2.33 -0.98 -1.06; O 150: -2.36 1.01 -0.81; O 89: -1.95 -0.73 2.24; O 135: 2.41 1.44 -0.43; O 113: -0.02 2.82 0.53; Zn 36: -0.09 -0.86 2.86; O 151: 2.02 -0.94 -1.99; O 82: -0.08 1.99 -2.25; O 102: -1.89 -2.85 -0.61; O 91: 2.67 -1.43 1.03; O 121: 0.34 1.09 3.00; O 126: -1.42 -0.91 -2.86; O 76: 0.25 -2.72 2.17; Zn 50: -0.47 -3.48 0.58; Ga 29: -0.45 2.60 2.30; In 7: 2.11 1.61 -2.59; O 130: 0.96 -3.62 -0.87; In 5: -1.92 1.02 -3.23; O 156: -2.27 2.27 2.32; In 22: 2.10 3.31 0.38; In 16: 1.16 -1.59 5.08", "about_this_form": ["In r²SCAN this form's highest filled level lies over the conduction edge or within 0.3 eV of it, so in a larger cell the band may take its electrons.", "Its H is bonded as at charge +1, and metals nearby trap the two further electrons. Except in Ga-rich films with no In, such forms nearly always lie over their site's form at +1 in HSE06, even with the Fermi level at the conduction edge."], "nuclei": [{"nucleus": "²H of atom 161", "is": "an H on metal", "neighbours_(and_how_many_O_each_metal_has)": "Ga at 1.67 Å (3 O), Zn at 1.73 Å (3 O); nearest O at 2.69 and 2.84 Å", "C_Q_MHz": {"r²SCAN": 0.06, "LAK": 0.062, "HSE06": 0.062}, "η": {"r²SCAN": 0.48, "LAK": 0.47, "HSE06": 0.48}}, {"nucleus": "¹⁷O of atom 150", "is": "the most changed O within 4 Å", "neighbours_(and_how_many_O_each_metal_has)": "Ga at 1.85 Å (3 O), Zn at 2.01 Å (4 O), In at 2.33 Å (5 O), In at 2.46 Å (6 O)", "from_the_defect_Å": 2.61, "in_the_perfect_film": "Ga at 1.85 Å (4 O), Zn at 2.16 Å (5 O), In at 2.22 Å (5 O), In at 2.35 Å (6 O)", "moved_from_there_Å": 0.18, "in_the_perfect_film_in_r²SCAN": {"C_Q_MHz": 3.06, "η": 0.41}, "C_Q_MHz": {"r²SCAN": 3.77, "LAK": 3.53, "HSE06": 3.87}, "η": {"r²SCAN": 0.04, "LAK": 0.07, "HSE06": 0.06}}, {"nucleus": "⁷¹Ga of atom 30", "is": "the nearest metal to an H on metal", "neighbours": "O at 1.82, 1.85 and 1.86 Å; H at 1.67 Å; nearest metal Zn at 2.94 Å", "from_the_defect_Å": 1.67, "in_the_perfect_film": "O at 1.81, 1.85, 1.87 and 1.88 Å; nearest metal Zn at 2.88 Å", "moved_from_there_Å": 0.1, "in_the_perfect_film_in_r²SCAN": {"C_Q_MHz": 16.9, "η": 0.87}, "C_Q_MHz": {"r²SCAN": -15.5, "LAK": -15.3, "HSE06": -16.1}, "η": {"r²SCAN": 0.95, "LAK": 0.93, "HSE06": 0.91}}, {"nucleus": "¹¹⁵In of atom 16", "is": "a metal with a share of the trapped electrons", "neighbours": "O at 2.09, 2.22, 2.26, 2.45 and 2.47 Å; nearest metal Zn at 2.65 Å", "from_the_defect_Å": 5.4, "in_the_perfect_film": "O at 2.06, 2.07, 2.10, 2.23 and 2.24 Å; nearest metal Ga at 3.01 Å", "moved_from_there_Å": 0.21, "s_electrons_gained_in_r²SCAN": 0.14, "in_the_perfect_film_in_r²SCAN": {"C_Q_MHz": -272, "η": 0.26}, "C_Q_MHz": {"r²SCAN": -377, "LAK": -392, "HSE06": -410}, "η": {"r²SCAN": 0.89, "LAK": 0.84, "HSE06": 0.85}}, {"nucleus": "⁶⁷Zn of atom 36", "is": "a metal with a share of the trapped electrons", "neighbours": "O at 1.97, 2.00 and 2.01 Å; nearest metal In at 2.65 Å", "from_the_defect_Å": 2.88, "in_the_perfect_film": "O at 1.94, 1.98, 1.99 and 2.02 Å; nearest metal Zn at 2.96 Å", "moved_from_there_Å": 0.88, "s_electrons_gained_in_r²SCAN": 0.07, "in_the_perfect_film_in_r²SCAN": {"C_Q_MHz": -7.2, "η": 0.41}, "C_Q_MHz": {"r²SCAN": 31.2, "LAK": 31.8, "HSE06": 32.1}, "η": {"r²SCAN": 0.18, "LAK": 0.16, "HSE06": 0.18}}], "other_atoms_within_4_Å": {"columns": "the atom (and its neighbours), its distance from the defect in Å, C_Q in MHz in the perfect film in r²SCAN, the same here in r²SCAN, LAK and HSE06, and η here in r²SCAN", "rows": ["Zn 55 (3 O and 1 H, was 4 O) 1.73 -9.8 -14.7 -15.0 -15.5 1.00", "Zn 47 (4 O, was 5 O) 2.50 -13.1 -16.5 -16.7 -17.4 0.40", "O 89 (GaZn2) 2.83 4.57 3.84 3.54 4.06 0.53", "O 135 (In2Zn2) 2.84 -2.83 -2.45 -2.24 -2.57 0.83", "O 113 (InGa2) 2.87 4.52 4.36 4.08 4.56 0.45", "O 151 (InZn3, was Zn4) 2.99 -3.29 -2.74 -2.59 -2.82 0.67", "O 82 (In3Ga) 3.00 2.11 1.95 1.88 2.00 0.92", "O 102 (In2Zn2) 3.18 1.56 1.52 1.43 1.63 0.55", "O 91 (InZn2) 3.20 5.05 5.41 5.15 5.61 0.52", "O 121 (InGaZn) 3.21 5.74 5.19 4.76 5.41 0.49", "O 126 (In2Zn2) 3.22 2.17 2.79 2.55 2.94 0.14", "O 76 (Zn4) 3.30 3.52 2.75 2.62 2.65 0.31", "Zn 50 (4 O) 3.31 13.4 17.3 17.7 18.3 0.92", "Ga 29 (4 O) 3.50 5.2 -5.4 -5.6 -6.1 0.96", "In 7 (7 O, was 6 O) 3.71 212 166 166 174 0.52", "O 130 (In2Zn3, was InZn3) 3.71 -1.24 1.39 1.29 1.48 0.59", "In 5 (6 O) 3.90 -339 -349 -347 -371 0.69", "O 156 (Ga2Zn) 3.94 4.74 4.66 4.35 4.83 0.55", "In 22 (6 O) 3.94 -330 -350 -350 -368 0.20"]}, "run_times": ["r²SCAN ground state, with core levels and field gradients, in VASP, 2 runs (162 atoms): 594 to 672 s each on 16 vCPUs (Intel Xeon).", "LAK ground state, with core levels and field gradients, in VASP (162 atoms): 759 s on 16 vCPUs (AMD EPYC).", "HSE06 ground state, with core levels and field gradients, in VASP (162 atoms): 3,134 s on 16 vCPUs (AMD EPYC)."]}